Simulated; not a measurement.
{"formula": "CaPt2Ga", "space_group": "R-3m", "property": "optical response and colour of a metal", "method": {"name": "r²SCAN", "program": "dft", "known_error": "In our tests on 21 metals, its reflectance near 633 nm missed the measured one by 4 percentage points in the median, but by 19 to 28 in copper, TiN and AuAl₂, and in an earlier test by 38 in VN."}, "notes": ["The spectrum is that of independent particles, without local fields or spin–orbit coupling. The free electrons' damping isn't calculated, but taken as 0.1 eV. The transitions between bands are smeared by 0.1 eV, and their lifetimes, which would smooth peaks and dips, are left out.", "A reflectance is a flat surface's at normal incidence, and the colour is that of its mirror reflection in daylight. They and ε are means over polarisations. The film is free-standing and has that mean ε, and the sunlight is AM1.5G. The sphere is far smaller than the wavelength, and a value for a range is a mean over photon energy.", "The lowest plasmon is taken as the first energy at which ε₁ rises through zero with an ε₂ under 2, or under 5 if that zero is sharp. The strongest peak of energy loss can lie far higher. Over 8 eV ε₁ often grazes zero, so the plasmon can be many eV wide, and another zero could have counted. Its energy hasn't been tested against measurement."], "structure": {"cell": {"a": 5.578, "c": 24.171}, "sites": [["Ca", "3a", 0, 0, 0], ["Ca", "6c", 0, 0, 0.1397], ["Pt", "18h", 0.1655, 0.8345, 0.2515], ["Ga", "3b", 0, 0, 0.5], ["Ga", "6c", 0, 0, 0.3334]], "relaxed_in": "r²SCAN", "starting_structure": "a guess, made by putting other elements into another crystal's structure, and relaxing or resizing it with learned potentials"}, "values": {"unscreened_plasma_energy_of_free_electrons_eV": 4.49, "least_unscreened_plasma_energy_over_polarisations_eV": 3.45, "polarisation_of_plasmon_and_onset": "along c", "lowest_plasmon_eV": 12.56, "interband_onset_eV": null, "reflectance_percent": {"450 nm": 54, "550 nm": 57, "633 nm": 61, "650 nm": 61}, "permittivity_at_633_nm": {"ε1": -4.8, "ε2": 14}, "interband_ε2": {"0.5 eV": 77, "0.75 eV": 41, "1 eV": 36, "1.25 eV": 26, "1.5 eV": 17, "2 eV": 13, "3 eV": 9.2, "5 eV": 5.9}, "plasmonic_quality_−ε1/ε2_at_633_nm": 0.35, "colour_CIELAB": {"L*": 80, "a*": 2, "b*": 4, "C*": 4}, "sunlight_absorbed_by_an_opaque_piece_percent": 36, "daylight_through_a_10_nm_film_percent": 31, "width_of_hyperbolic_range_eV": 0.0, "absorption_of_a_small_sphere_in_water_um2_per_um3": {"400 to 700 nm": 21, "700 to 1350 nm": 4.8}, "mean_interband_ε2_from_800_to_2500_nm": 35}, "ground_state": {"method": "r²SCAN", "program": "dft", "energy_above_hull_meV_per_atom": 0, "magnetic_order": "none"}, "notes_on_the_results": {"notes": ["The free electrons' plasma energy is 4.49 eV (3.5 across c and 6.0 along c). The plasmon is given for light polarised along c, where the crystal conducts best. That polarisation's ε₁ first rises through zero at 4.52 eV, but with an ε₂ of 4.7 that is too damped to count as a plasmon. With such a loss a zero counts only if its width is under a fifth of its energy, and this one's width is 2.28 eV. The lowest zero that is sharp, or has little loss, is the plasmon at 12.56 eV.", "Up to 8 eV, the mean ε₂ of the transitions between bands has a local peak of 6.5 at 5.4 eV. For light polarised along c, the ε₂ of the transitions between bands is already over 1 at 0.3 eV, the lowest energy that is looked at, so no onset is given. A clear window, in which it stays under 1 just above the plasmon, is looked for only where the plasmon lies under 5 eV.", "At 633 nm, by axis, ε is 0.27 + 17i across c and −15 + 7.2i along c. Depending on the polarisation, it reflects 51% across c and 81% along c, a contrast of 31 points by the unrounded values.", "Between 0.5 and 5 eV, a small sphere of it in water absorbs with its most prominent peak at 3.92 eV, where its cross-section for each volume is 64 μm² per μm³ and ε is −1.8 + 5.8i for the polarisation that absorbs most. The sphere's plasmon needs ε₁ near −3.5 and a small ε₂.", "From 5.77 eV to 6.99 eV, ε₁ is negative for one polarisation and positive for another, and that is the widest of several such stretches. But to count as hyperbolic it has to be larger in size than ε₂ in both, and no such range is 0.05 eV wide. Within that stretch it comes nearest at 6.28 eV, where ε is 0.72 + 5.5i across c and −1.2 + 5.0i along c."]}, "run_times": {"this_property": ["r²SCAN single point with independent-particle optics (12 atoms, 320 k-points, 199 bands, k·p interpolation between the k-points): 3.0 min on 4 vCPUs (AMD EPYC)."]}}